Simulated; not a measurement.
{"formula": "BaMnRhAs2", "space_group": "I-4m2", "property": "band gap", "method": {"name": "HSE06, without phonons or spin–orbit coupling", "program": "dft", "known_error": "In our tests HSE06 closed several narrow gaps, of up to 0.3 eV, and an optical one of 0.75 eV. A zero can also be false where the real crystal has a lower symmetry."}, "notes": ["The run keeps the crystal's symmetry, so it could miss a gap that needs orbitals or charges to order.", "The remaining notes are on the crystal's structure and ground state.", "r²SCAN can give a metal moments that are too large, or that the real one lacks, and can choose the wrong order."], "caution": "The crystal's structure or ground state is in some doubt; see the notes after the results.", "structure": {"cell": {"a": 4.103, "c": 12.96}, "sites": [["Ba", "2a", 0, 0, 0], ["Mn", "2c", 0, 0.5, 0.25], ["Rh", "2d", 0, 0.5, 0.75], ["As", "4e", 0, 0, 0.3577]], "relaxed_in": "r²SCAN", "starting_structure": "a calculated one from the Open Quantum Materials Database"}, "values": {"band_gap_eV": 0.0}, "ground_state": {"method": "r²SCAN", "program": "dft", "energy_above_hull_meV_per_atom": 79, "band_gap_eV": 0.0, "magnetic_order": "antiferromagnetic"}, "notes_on_the_results": {"notes": ["The remaining notes are on the crystal's structure and ground state.", "In its magnetic order, a distortion strains the crystal by up to 0.4% and shifts atoms by up to 0.02 Å, which is averaged out in the structure that is given."]}, "run_times": {"this_property": ["HSE06 single point with band energies (10 atoms, 80 k-points, bands at 10 k-points, spin-polarised): 70 s on 16 vCPUs (AMD EPYC).", "HSE06 single point (10 atoms, 80 k-points, spin-polarised): 40 s on 16 vCPUs (AMD EPYC).", "Together these used 29 vCPU-minutes."]}}